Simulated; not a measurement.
{"formula": "HfNb2In", "space_group": "Imm2", "property": "Bader charges", "method": {"name": "r²SCAN, with Bader's analysis of the density", "program": "our DFT code", "known_error": "In our tests on over 100 crystals, our DFT code's and VASP's mean charges of an element differed by 0.01 e in the median, and by about 0.3 e at most, in perchlorates, where our DFT code's match a calculation with all the electrons."}, "notes": ["Sites are numbered by element in the order of the structure's list, and are given only where an element's atoms differ by 0.05 e or more.", "A Bader charge is not an oxidation state: in a salt it's usually smaller, and in an alloy it also counts how the atoms share the space.", "Our own script averages the atoms' charges, and gives any maximum of the density on a bond between two like atoms of a non-metal or metalloid to those atoms.", "Electrons between the atoms, as in an electride, count as an atom's unless the density has a maximum there.", "The values leave out spin–orbit coupling."], "values": {"mean_charges_e": {"Hf": 0.9, "Nb": -0.07, "In": -0.76}, "charges_of_unlike_sites_e": {"Nb1": -0.04, "Nb2": -0.11}, "mean_basin_volumes_Å3": {"Hf": 16.9, "Nb": 19.8, "In": 22.4}}, "structure": {"cell": {"a": 3.674, "b": 4.767, "c": 9.017}, "sites": [["Hf", "2a", 0, 0, 0], ["Nb", "2a", 0, 0, 0.4718], ["Nb", "2b", 0, 0.5, 0.7465], ["In", "2b", 0, 0.5, 0.2334]], "relaxed_in": "r²SCAN", "starting_structure": "a calculated one from the Alexandria database"}, "ground_state": {"method": "r²SCAN", "program": "our DFT code", "energy_above_hull_meV_per_atom": 88, "magnetic_order": "none"}, "run_times": {"this_property": ["Our DFT code, r²SCAN single point with Bader charges (4 atoms, 2,880 k-points): 74 s on 4 vCPUs (Intel Xeon)."]}}